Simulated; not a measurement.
{"formula": "Zr5CoRu4", "space_group": "P4/mmm", "property": "magnetocrystalline anisotropy and orbital moments", "method": {"name": "r²SCAN with spin–orbit coupling, in the projected form, by second variation, summed by tetrahedra", "program": "dft", "known_error": "On 20 ferromagnetic metals in our tests, given their measured structures and orders, it had the measured easy direction for 16 and the anisotropy constant within a factor of two for 10, but another order can reverse its sign. r²SCAN has no unique form for spins that can tilt. On 60 random magnets with small cells, in the DFT code but with smearing, older PAW data and coarser k-meshes, the spin–orbit part in its multicollinear form, which we trust less, differed from the projected form's by a median of 21%, and had the other sign for 6. In the projected form, second variation came within 10% of self-consistent runs for 56 of the 58 of those that had both."}, "notes": ["The anisotropy is for 0 K, and includes the dipolar energy. We haven't tested the orbital moments against measurements.", "An element's sites are numbered as they come in the structure.", "The remaining notes are on the crystal's structure and ground state.", "r²SCAN puts the magnetic metals Cr, Fe and Co too low in energy beside many of their compounds, so one that has been made can seem unstable, most of all where that element is among its competing phases.", "r²SCAN can give a metal moments that are too large, or that the real one lacks, and can choose the wrong order."], "caution": "Some of these results are doubtful; see the notes after them.", "structure": {"cell": {"a": 3.245, "c": 16.326}, "sites": [["Zr", "1a", 0, 0, 0], ["Zr", "2g", 0, 0, 0.2009], ["Zr", "2g", 0, 0, 0.4018], ["Co", "1d", 0.5, 0.5, 0.5], ["Ru", "2h", 0.5, 0.5, 0.1003], ["Ru", "2h", 0.5, 0.5, 0.3005]], "relaxed_in": "r²SCAN", "starting_structure": "a calculated one from the Alexandria database"}, "values": {"anisotropy_constant_MJ_per_m3": 0.0047, "anisotropy_energy_meV_per_magnetic_atom": 0.0051, "easy_axis": "c", "direction_is_clear_of_the_k_point_error": false, "spin_magnetisation_T": 0.09, "orbital_moments_μB": {"spins along c": {"Zr3": -0.005, "Co": 0.056, "Ru2": -0.001}, "spins along a": {"Zr3": -0.005, "Co": 0.057, "Ru2": 0.003}}}, "ground_state": {"method": "r²SCAN", "program": "dft", "energy_above_hull_meV_per_atom": 6, "magnetic_order": "ferromagnetic", "kind_of_order_is_decided_in_this_method": false}, "notes_on_the_results": {"notes": ["Spin–orbit coupling is added to the collinear state by second variation. In r²SCAN the spin moments within atomic spheres are Zr3 −0.07, Co 1.62, Ru1 0.04, Ru2 0.04 μB.", "The easy axis comes out as c. Spins at right angles to it, along a, cost 0.0051 meV per magnetic atom more, so K = 0.0047 MJ/m³, to within about 0.0029 from the k-points and how they are summed. K is too near its error, so which direction is easier isn't settled.", "In meV per magnetic atom, the energy along a less that along c is made of +0.0163 from spin–orbit coupling in second variation with smearing, +0.0032 from removing the smearing and −0.0144 from the dipolar fields between the atoms (without a sample's shape). Half the change in each element's spin–orbit energy is Zr +0.0248, Co −0.0297, Ru +0.0214. That splits what two elements cause together equally between them, and would add up to the first part if second order were exact.", "Orbital moments are means over a site's atoms, projected on orthogonalised (Löwdin) atomic orbitals, in second variation, and positive where parallel to the atom's spin.", "The anisotropy field 2|K|/M would be 0.129 T and the hardness 0.84, but no field, magnetic hardness or energy product is given as a value, since K's sign isn't settled.", "The dipolar part is summed over the spin density of the run without spin–orbit coupling. It leaves out each atom's field on itself, taking an atom to be all the points that lie nearest to it. With touching spheres as the atoms, it would be −0.0140 meV per magnetic atom, in place of −0.0144.", "In its projected form, r²SCAN sees the spin density only along the direction that is being tested, so a tilt of the spins away from that direction has no exchange field.", "The finest k-mesh has 2,304 points. The directions' energies are summed on it by tetrahedra, which have no smearing but converge more slowly with the k-mesh. The density, the spin and orbital moments and the elements' shares have a Gaussian smearing of 0.1 eV. The PAW data and the cutoff, of 561 eV, are the defaults of the DFT code.", "The remaining notes are on the crystal's structure and ground state.", "The magnetic order is undecided, since the lowest states are too close to rank with confidence."]}, "run_times": {"this_property": ["r²SCAN single point (10 atoms, 288 k-points, spin-polarised): 64 s on 4 vCPUs (Intel Xeon).", "NumPy and SciPy, dipolar sum over the spin density: 14 s on 4 vCPUs (Intel Xeon).", "r²SCAN single point with force-theorem magnetic anisotropy, continued from the converged state (10 atoms, 288 k-points, 2,304-point k-mesh for the non-self-consistent bands, spin-polarised): 9.0 min on 4 vCPUs (Intel Xeon).", "Together these used 41 vCPU-minutes."]}}